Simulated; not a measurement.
{"formula": "Li2MgBr4", "space_group": "Cmmm", "property": "Seebeck coefficient against doping and temperature", "of": {"carriers": "electrons"}, "method": {"name": "Boltzmann equation at a constant relaxation time, on r²SCAN's bands with spin–orbit coupling", "program": "The DFT code and BoltzTraP2 26.3.1", "known_error": "In our only tests with gaps over 1 eV in r²SCAN, on three oxides and TiCoSb, whose gaps reach 2.2 eV, it fell short of all 14 measured coefficients, typically by a third."}, "notes": ["BoltzTraP2 interpolated the bands from 154 k-points that symmetry leaves distinct, and misses further points near the edges by about 2 meV.", "Each mass is that of one parabolic band with as many electrons and the same conductivity or Seebeck coefficient.", "The values without an axis are for grains of all orientations side by side.", "While one sign of carrier conducts, the coefficient depends on how the relaxation time changes with energy, and not on its length. The second set of values has scattering in proportion to the density of states, which in doped crystals missed measurements by more, nearly always falling short, and sometimes had the wrong sign.", "Doping only moves the Fermi level in the static crystal's bands, which is crude at 10²¹ per cm³. Phonon drag and polarons are left out, and whether the crystal can be so doped or so heated isn't calculated.", "The remaining notes are on the crystal's structure and ground state.", "The gap of a halide in r²SCAN is typically 25 to 35% too narrow, by our tests."], "caution": "Some of these results are doubtful; see the notes after them.", "structure": {"cell": {"a": 7.791, "b": 11.025, "c": 3.864}, "sites": [["Li", "4e", 0.25, 0.25, 0], ["Mg", "2c", 0.5, 0, 0.5], ["Br", "4g", 0.2615, 0, 0], ["Br", "4j", 0, 0.2579, 0.5]], "relaxed_in": "r²SCAN", "starting_structure": "a calculated one from the Materials Project"}, "values": {"net_doping_per_cm3": [1e+18, 1e+19, 1e+20, 1e+21], "seebeck_coefficient_microvolt_per_K": {"300 K": [-352, -167, -47, null], "600 K": [-442, -249, -91, null], "900 K": [-497, -301, -130, null]}, "seebeck_coefficient_with_scattering_by_density_of_states_microvolt_per_K": {"300 K": [-302, -127, -27, null], "600 K": [-392, -202, -56, null], "900 K": [-443, -249, -81, null]}, "seebeck_coefficient_by_axis_microvolt_per_K": {"a": {"300 K": [-351, -167, -47, null], "600 K": [-441, -248, -90, null], "900 K": [-496, -300, -128, null]}, "b": {"300 K": [-352, -167, -47, null], "600 K": [-442, -248, -90, null], "900 K": [-496, -301, -129, null]}, "c": {"300 K": [-352, -167, -48, null], "600 K": [-442, -249, -92, null], "900 K": [-498, -302, -131, null]}}, "conductivity_over_relaxation_time_1e18_per_ohm_m_s": {"300 K": [0.084, 0.83, 7.6, null], "600 K": [0.081, 0.8, 7.5, null], "900 K": [0.078, 0.77, 7.3, null]}, "conductivity_over_relaxation_time_by_axis_1e18_per_ohm_m_s": {"a": {"300 K": [0.077, 0.76, 7.0, null], "600 K": [0.075, 0.74, 6.9, null], "900 K": [0.072, 0.71, 6.7, null]}, "b": {"300 K": [0.081, 0.8, 7.4, null], "600 K": [0.078, 0.78, 7.3, null], "900 K": [0.075, 0.75, 7.1, null]}, "c": {"300 K": [0.092, 0.91, 8.5, null], "600 K": [0.089, 0.89, 8.4, null], "900 K": [0.087, 0.86, 8.2, null]}}, "fermi_level_above_the_conduction_band_bottom_eV": {"300 K": [-0.04, 0.04, 0.22, null], "600 K": [-0.13, 0.0, 0.21, null], "900 K": [-0.25, -0.06, 0.19, null]}, "conductivity_mass_in_electron_masses": {"300 K": [0.34, 0.34, 0.37, null], "600 K": [0.35, 0.35, 0.38, null], "900 K": [0.36, 0.36, 0.39, null]}, "seebeck_mass_in_electron_masses": {"300 K": [0.33, 0.33, 0.34, null], "600 K": [0.33, 0.34, 0.35, null], "900 K": [0.34, 0.34, 0.36, null]}, "highest_power_factor_over_relaxation_time_1e10_W_per_m_K2_s": {"300 K": 2.4, "600 K": 6.6, "900 K": 14}, "doping_at_that_power_factor_per_cm3": {"300 K": 2e+19, "600 K": 5e+19, "900 K": 4e+20}, "seebeck_coefficient_at_that_power_factor_microvolt_per_K": {"300 K": -130, "600 K": -135, "900 K": -73}, "with_a_coefficient_of_at_least_100_microvolt_per_K": {"highest_power_factor_over_relaxation_time_1e10_W_per_m_K2_s": {"900 K": 12}, "doping_at_that_power_factor_per_cm3": {"900 K": 1e+20}, "seebeck_coefficient_at_that_power_factor_microvolt_per_K": {"900 K": -121}}, "gap_of_these_bands_eV": 5.25}, "ground_state": {"method": "r²SCAN", "program": "dft", "energy_above_hull_meV_per_atom": 2, "magnetic_order": "none"}, "notes_on_the_results": {"notes": ["The bands have a gap of 5.25 eV, against a gap of 5.41 eV without spin–orbit coupling.", "Within 0.3 eV of their bottom, the conduction bands have minima at Γ (one valley).", "A null Seebeck coefficient at one doping is where the Fermi level would lie over 0.5 eV beyond the gap, which wasn't calculated.", "The highest power factor is sought among the dopings of 10¹⁷ to 10²¹ per cm³ that give the coefficient the carriers' own sign, and leave the Fermi level within 0.5 eV of the gap. At 900 K it is still rising at one of those limits. At 900 K its coefficient is under 100 μV/K in size, so the carriers' own conduction of heat would leave a poor thermoelectric.", "The remaining notes are on the crystal's structure and ground state.", "Learned potentials relaxed some other structures of this formula and put them higher, and DFT didn't calculate them, so one may still be lower."]}, "run_times": {"this_property": ["r²SCAN+SOC single point with band energies, 3 runs (7 atoms, 54 k-points): from 6 s (bands at 48 k-points) to 12 s (bands at 103 k-points) on 16 vCPUs (AMD EPYC), summing to 24 s.", "BoltzTraP2, band interpolation and Boltzmann transport (7 atoms, 10 bands, 154 irreducible k-points): 8 s on 4 vCPUs (Intel Xeon).", "BoltzTraP2, band interpolation and search for valleys (7 atoms, 10 bands, 154 irreducible k-points): 4 s on 4 vCPUs (Intel Xeon).", "Together these used 7.2 vCPU-minutes."]}}